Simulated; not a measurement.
{"formula": "CaS", "space_group": "Fm-3m", "property": "the optical frequencies, with the atoms that move in each", "method": {"name": "lattice dynamics at Γ, starting from the crystal as relaxed in HSE06", "program": "our DFT code", "run_in": "HSE06", "as_run": ["Our DFT code calculated the vibrations at Γ by perturbation theory in HSE06, for the relaxed crystal."], "in_general": "The harmonic frequencies at the zone centre of the primitive cell are calculated in the ground state's own method and magnetic order, for a metal or an insulator. They leave out the longitudinal shift, anharmonicity and the rest of the zone, so they can't show that a crystal is stable. Against 15 or more crystals' measurements, r²SCAN's and HSE06's highest frequency was typically 2 or 3% off, more if soft. Our DFT code gives the force constants, or VASP the forces on displaced atoms, from which our own scripts take them. The scripts impose the crystal's symmetry and the acoustic sum rule, and find the modes."}, "notes": ["Our DFT code calculated the vibrations at Γ by perturbation theory in HSE06, for the relaxed crystal."], "structure": {"cell": {"a": 5.701}, "sites": [["Ca", "4a", 0, 0, 0], ["S", "4b", 0.5, 0.5, 0.5]], "relaxed_in": "HSE06", "starting_structure": "a measured one from the Crystallography Open Database"}, "values": {"lowest_optical_vibration_at_Γ_in_cm⁻¹": 225, "highest_vibration_at_Γ_without_the_longitudinal_shift_in_cm⁻¹": 225}, "notes_on_the_results": {"notes": ["Optical vibrations at Γ in cm⁻¹: 225 (×3). Its kinetic energy is 56% S and 44% Ca. In a polar crystal these are the transverse frequencies.", "Each element's frequency in cm⁻¹, if one of its atoms moved in every primitive cell, all in step, with the other atoms held, as a root mean square over sites and directions: Ca 150 and S 167. The root mean square of all the frequencies at Γ, with the three acoustic ones as zero, is 159 cm⁻¹."]}, "run_times": {"this_calculation": ["Our DFT code, HSE06 DFPT Γ-point phonons with their ground state (2 atoms, 6×6×6 k-mesh): 36 s on 16 vCPUs (Intel Xeon)."]}}